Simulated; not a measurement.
{"stack_from_the_bottom_up": "W2N(001) | Cu(111)", "subject": "The electrical resistance and the adhesion of a clean, sharp join of two conductors, as at the floor of a via in a chip's wiring.", "series": ["Sharp joins with W2N(001) (what changes is the other conductor, and with it the match of the lattices)", "Sharp joins with Cu(111) (what changes is the other conductor, and with it the match of the lattices)"], "method": {"structure": "Plane-wave PAW r²SCAN in our DFT code, at 0 K, with a smooth cutoff centred on 510 eV and no spin–orbit coupling. The slab has 95 atoms and 55 Å², with vacuum beyond it and a dipole correction. Its crystals share one plane lattice, at which each bulk was relaxed along the normal. Each lead's outer planes keep that bulk's spacing, and the upper ones move as one block. The rest was relaxed with 14 k-points in the plane and 0.2 eV of Gaussian smearing, without spin.", "search": "The learned potentials PET-MAD-XS and PET-MAD proposed forms, in 360 relaxations and short anneals. Those varied each crystal's translation and twin, and the number of each lead's atoms at its face (by whole formula units), which come from or go to its bulk. 2 of 2 independent searches ended within 0.01 J/m² of PET-MAD's lowest. r²SCAN relaxed 5 forms, and the lowest that kept both leads' crystals whole is given. The faces, their terminations and orientation, and the repeat were chosen, and not searched. The interfaces were kept sharp, so mixing and reaction weren't tried.", "resistance": "Landauer transmission at zero bias between two semi-infinite perfect crystals, from plane-wave PAW DFT in our DFT code, in r²SCAN, PBEsol, LAK (the meta-GGA of Lebeda, Aschebrock and Kümmel) and PBEsol+SOC (with spin–orbit coupling), all on one structure. The junction's potential comes from a slab of 199 atoms, with about 15 Å or more of each crystal, k-points that span 38 Å or more, a Gaussian smearing of 0.1 eV and no search for lower electronic states. Each crystal's potential comes from a bulk run of its own. The plane waves fade out smoothly around 510 eV in r²SCAN, 480 eV in PBEsol, 570 eV in LAK and 480 eV in PBEsol+SOC. The conductance per area, G, is averaged over the electrons' energies at 300 K, with the atoms at rest, and is summed over 90 inequivalent k-points in r²SCAN, on a fixed mesh of 22×8. With G₁ and G₂ the perfect crystals' ballistic conductances, the specific resistance is 1/G − (1/G₁ + 1/G₂)/2, a formula that takes the arriving electrons' directions to be randomised. 1 fΩ m² is 10⁻¹⁵ Ω m².", "adhesion": "The work of adhesion parts two materials. A bare lead is left with a perfect, pure face, for which any atoms come from or go to its bulk. Each half keeps the stack's plane lattice, and was shaken and relaxed by r²SCAN, with no search for reconstructions. The energies are single points with 30 k-points and 0.15 eV of smearing, extrapolated to none, each with a search for lower electronic states, which tries other magnetic orders in r²SCAN only. PBEsol and RPBE use r²SCAN's structures, scaled evenly to their own mean volume of the two leads."}, "checks_and_errors": {"resistance": "This method missed its lab check. On sharp joins of 27 pairs of elemental metals, the main method differed from the resistances measured in cold, mostly sputtered multilayers by a factor of 1.8 on average, with 16 too high, and several off by over threefold. A magnet counted by a quarter of the sum of its two spins' resistances. Without the 4 pairs that mix most in those samples the mean factor was 1.6. Where two pairs' measurements differ by over 75%, it ordered them rightly 83% of the time. Through a layer of h-BN it was many orders of magnitude under the one measurement, whose transferred sheet may not have been in clean contact. We found no usable measurement for a conducting liner, a residue or a compound's join. As a second code, SIESTA with TBtrans repeated 88 of our smaller junctions in PBEsol, on the same structures and by the same formula. Of those, 53 had a liner or residue, and 81 were drawn at random. It gave no result on 2 more. It hadn't finished 2 more. Our DFT code's whole resistance differed from SIESTA's by a median 1.9%, and by at most 17%.", "adhesion": "Works of adhesion missed our lab check, on 12 similar pairs, nearly all with Cu. Clean cells at 0 K differed from the measurements, most of which were made hot, by 99% of their size on average (10 too high).", "our_tests_of_these_stacks": "In 12 stacks, longer leads with refined k-points moved the resistance by under 4%, but by 9% through graphene. In eight, denser k-points moved the work by under 1%. Relaxing 4 Å more of each lead moved the work by up to 3%, and the resistance by up to 4% in six joins and by 5, 9 and 21% through three crystalline films. In 12 joins drawn at random, a search of twice the effort from another seed found a form over 0.01 J/m² lower once, by 0.02 J/m². Another orientation can change both values far more. ", "limits": "A real join is often rough, mixed or contaminated. A small repeat has no widely spaced misfit dislocations, and fixes the crystals' orientation and strain."}, "layers_in_r²SCAN": {"lower W2N": {"crystal": "fcc metal with ordered N in half of its octahedral holes", "surface_cells": 3, "principal_strains_in_the_plane_percent": [1.1, -0.9], "strain_along_the_normal_percent": -0.1}, "upper Cu": {"crystal": "fcc", "surface_cells": 10, "principal_strains_in_the_plane_percent": [0.9, -1.0], "strain_along_the_normal_percent": 0.1, "least_angle_between_its_closest_rows_of_metal_atoms_and_those_of_the_crystal_below_deg": 14}, "atoms_added_to_the_lower_and_the_upper_lead's_perfect_face": [0, 0]}, "resistance": {"by_method": {"r²SCAN": {"specific_resistance_fOhm_m2": 2.91, "conductance_per_fOhm_m2": 0.2483, "perfect_crystal's_ballistic_conductance_per_fOhm_m2": {"lower W2N": 0.742, "upper Cu": 1.12}, "percent_of_channels_reflected": {"lower W2N": 66.5, "upper Cu": 77.8}, "percent_that_must_reflect_for_want_of_a_channel_at_the_same_wavevector_of_this_cell": {"lower W2N": 9.0, "upper Cu": 39.0}, "change_in_the_resistance_on_every_other_k_point_percent": -3.5}, "PBEsol": {"specific_resistance_fOhm_m2": 2.78, "conductance_per_fOhm_m2": 0.2574, "perfect_crystal's_ballistic_conductance_per_fOhm_m2": {"lower W2N": 0.761, "upper Cu": 1.12}, "percent_of_channels_reflected": {"lower W2N": 66.2, "upper Cu": 77.0}, "percent_that_must_reflect_for_want_of_a_channel_at_the_same_wavevector_of_this_cell": {"lower W2N": 9.0, "upper Cu": 38.0}, "change_in_the_resistance_on_every_other_k_point_percent": -1.4}, "LAK": {"specific_resistance_fOhm_m2": 2.95, "conductance_per_fOhm_m2": 0.2439, "perfect_crystal's_ballistic_conductance_per_fOhm_m2": {"lower W2N": 0.717, "upper Cu": 1.12}, "percent_of_channels_reflected": {"lower W2N": 66.0, "upper Cu": 78.2}, "percent_that_must_reflect_for_want_of_a_channel_at_the_same_wavevector_of_this_cell": {"lower W2N": 7.0, "upper Cu": 40.0}, "change_in_the_resistance_on_every_other_k_point_percent": -1.0}, "PBEsol+SOC": {"specific_resistance_fOhm_m2": 2.97, "conductance_per_fOhm_m2": 0.2429, "perfect_crystal's_ballistic_conductance_per_fOhm_m2": {"lower W2N": 0.714, "upper Cu": 1.12}, "percent_of_channels_reflected": {"lower W2N": 66.0, "upper Cu": 78.2}, "percent_that_must_reflect_for_want_of_a_channel_at_the_same_wavevector_of_this_cell": {"lower W2N": 8.0, "upper Cu": 41.0}, "change_in_the_resistance_on_every_other_k_point_percent": -3.3}}, "range_across_methods_as_percent_of_their_mean": 6.5, "what_it_adds_to_a_via_of_10_by_10_nm_in_r²SCAN_ohm": 29.1, "specific_resistance_if_the_join_scattered_every_electron_at_random_from_r²SCAN's_leads_fOhm_m2": 1.12}, "adhesion": {"lower W2N | upper Cu": {"work_of_adhesion_J_m2": {"r²SCAN": 2.81, "PBEsol": 3.0, "RPBE": 2.14}, "work_functions_of_the_parted_faces_in_r²SCAN_eV": {"lower half": 3.87, "upper half": 4.85}}}, "other_low_forms": [{"r²SCAN_energy_over_the_given_form_J_m2": 0.021, "r²SCAN_specific_resistance_fOhm_m2": 3.03, "doubts": ["Some of these results are doubtful; see the notes after them."], "notes_on_the_results": {"doubts": ["In r²SCAN: a crystal's potential in the slab strays from its bulk's by over 0.15 eV somewhere, so the slab may be too short."]}}], "bonds_and_charges_in_r²SCAN": {"lower W2N | upper Cu": {"spacing_of_the_two_first_layers_A": 2.35, "their_ranges_of_heights_A": [0.1, 0.06], "pairs_of_the_two_materials": {"N-Cu": {"shortest_A": 2.57}, "W-Cu": {"shortest_A": 2.58, "within_3.32_A": {"per_nm2": 32.6, "mean_A": 2.8}}}, "atoms_at_the_interface": {"lower W2N": {"W": {"atoms": 6, "mean_bader_charge_e": 0.92}, "N": {"atoms": 3, "mean_bader_charge_e": -1.59}}, "upper Cu": {"Cu": {"atoms": 10, "mean_bader_charge_e": -0.06}}}}, "the leads' deeper relaxed planes": {"lower W2N": {"W": {"atoms": 12, "mean_bader_charge_e": 0.83}, "N": {"atoms": 6, "mean_bader_charge_e": -1.67}}, "upper Cu": {"Cu": {"atoms": 20, "mean_bader_charge_e": 0.0}}}, "net_bader_charge_e_per_nm2": {"lower W2N": 1.1, "upper Cu": -1.1}}, "notes": ["In r²SCAN, PBEsol, LAK and PBEsol+SOC: a crystal's potential in the slab strays from its bulk's by over 0.15 eV somewhere, so the slab may be too short."], "structure": {"about": "The relaxed slab. Its first 18 atoms and its next 20 are perfect crystal, which the lower and the upper lead continue.", "cell_A": [[4.3339, 0.0, 0.0], [0.0, 12.7536, 0.0], [0.0, 0.0, 32.0]], "atoms_A": [["W", 2.167, 2.126, 8.745], ["W", 2.167, 6.377, 8.745], ["W", 2.167, 10.628, 8.745], ["N", 0.0, 2.126, 8.609], ["N", 0.0, 6.377, 8.609], ["N", 0.0, 10.628, 8.609], ["W", 0.0, 4.251, 8.456], ["W", 0.0, 8.502, 8.456], ["W", 0.0, 0.0, 8.456], ["W", 2.167, 4.251, 6.789], ["W", 2.167, 8.502, 6.789], ["W", 2.167, 0.0, 6.789], ["N", 2.167, 2.126, 6.635], ["N", 2.167, 6.377, 6.635], ["N", 2.167, 10.628, 6.635], ["W", 0.0, 6.377, 6.5], ["W", 0.0, 10.628, 6.5], ["W", 0.0, 2.126, 6.5], ["Cu", 3.218, 9.803, 23.085], ["Cu", 1.051, 8.528, 23.085], ["Cu", 3.218, 7.253, 23.085], ["Cu", 1.051, 5.977, 23.085], ["Cu", 3.218, 4.702, 23.085], ["Cu", 1.051, 3.427, 23.085], ["Cu", 3.218, 2.151, 23.085], ["Cu", 1.051, 0.876, 23.085], ["Cu", 3.218, 12.354, 23.085], ["Cu", 1.051, 11.079, 23.085], ["Cu", 1.748, 9.803, 25.15], ["Cu", 3.915, 8.528, 25.15], ["Cu", 1.748, 7.253, 25.15], ["Cu", 3.915, 5.977, 25.15], ["Cu", 1.748, 4.702, 25.15], ["Cu", 3.915, 3.427, 25.15], ["Cu", 1.748, 2.151, 25.15], ["Cu", 3.915, 0.876, 25.15], ["Cu", 1.748, 12.354, 25.15], ["Cu", 3.915, 11.079, 25.15], ["W", 2.13, -0.005, 14.574], ["W", 2.139, 4.255, 14.572], ["W", 2.254, 8.504, 14.591], ["N", 2.122, 10.626, 14.557], ["N", 2.272, 2.126, 14.548], ["N", 2.11, 6.378, 14.557], ["W", 0.082, 2.126, 14.495], ["W", 4.29, 6.37, 14.487], ["W", 4.299, 10.634, 14.488], ["W", -0.004, -0.002, 12.77], ["W", -0.002, 4.253, 12.77], ["W", 0.012, 8.503, 12.777], ["N", 2.179, 0.001, 12.467], ["N", 2.177, 4.25, 12.465], ["N", 2.147, 8.502, 12.478], ["W", 2.195, 2.126, 12.486], ["W", 2.15, 6.375, 12.489], ["W", 2.154, 10.629, 12.49], ["W", 4.328, 2.125, 10.766], ["W", 0.003, 6.378, 10.769], ["W", 0.003, 10.627, 10.769], ["N", 0.001, 0.0, 10.611], ["N", 0.001, 4.252, 10.61], ["N", -0.001, 8.502, 10.614], ["W", 2.168, 4.25, 10.397], ["W", 2.166, 8.502, 10.404], ["W", 2.168, 0.002, 10.398], ["Cu", 3.33, 9.771, 16.89], ["Cu", 1.12, 8.531, 16.91], ["Cu", 3.332, 7.288, 16.886], ["Cu", 1.122, 5.956, 16.887], ["Cu", 3.315, 4.706, 16.867], ["Cu", 1.084, 3.438, 16.871], ["Cu", 3.284, 2.155, 16.924], ["Cu", 1.082, 0.866, 16.871], ["Cu", 3.312, 12.353, 16.869], ["Cu", 1.117, 11.107, 16.887], ["Cu", 1.826, 9.809, 18.954], ["Cu", 3.991, 8.531, 19.009], ["Cu", 1.826, 7.254, 18.952], ["Cu", 3.99, 5.984, 18.948], ["Cu", 1.826, 4.699, 18.94], ["Cu", 3.981, 3.429, 18.986], ["Cu", 1.803, 2.154, 18.954], ["Cu", 3.98, 0.88, 18.983], ["Cu", 1.825, 12.363, 18.94], ["Cu", 3.99, 11.078, 18.952], ["Cu", 0.355, 9.809, 21.035], ["Cu", 2.511, 8.528, 21.035], ["Cu", 0.355, 7.248, 21.033], ["Cu", 2.522, 5.975, 21.018], ["Cu", 0.354, 4.703, 21.018], ["Cu", 2.512, 3.425, 21.03], ["Cu", 0.352, 2.152, 21.04], ["Cu", 2.512, 0.877, 21.029], ["Cu", 0.354, 12.353, 21.018], ["Cu", 2.522, 11.081, 21.019]]}, "run_times": ["r²SCAN relaxation of a bulk crystal, in our DFT code (6 atoms): 13 s on 16 vCPUs (AMD EPYC).", "r²SCAN relaxation of a bulk crystal, in our DFT code (1 atoms): 4 s on 8 vCPUs (AMD EPYC).", "r²SCAN relaxation of the bulk crystals on their common plane lattice, in our DFT code (6 atoms): 50 s on 16 vCPUs (Intel Xeon).", "search for the stack's forms with the learned potentials PET-MAD-XS and PET-MAD, 2 runs (95 atoms): 405 to 447 s each on 16 vCPUs (Intel Xeon).", "r²SCAN relaxation of the stack, in our DFT code, 5 runs (94 to 95 atoms): 323 to 1,384 s each on 16 vCPUs (AMD EPYC, Intel Xeon, Intel Xeon 6975P-C).", "r²SCAN single point of a strained bulk crystal, in our DFT code (1 atoms): 382 s on 16 vCPUs (Intel Xeon).", "r²SCAN single point, in our DFT code, 4 runs (45 to 95 atoms): 726 to 2,699 s each on 16 vCPUs (AMD EPYC, Intel Xeon).", "r²SCAN relaxation of one of the parted halves, in our DFT code, 2 runs (45 to 50 atoms): 97 to 103 s each on 16 vCPUs (Intel Xeon 6975P-C).", "PBEsol relaxation of a bulk crystal, in our DFT code (6 atoms): 17 s on 16 vCPUs (Intel Xeon 6975P-C).", "PBEsol relaxation of a bulk crystal, in our DFT code (1 atoms): 6 s on 8 vCPUs (AMD EPYC).", "PBEsol single point, in our DFT code, 3 runs (45 to 95 atoms): 142 to 750 s each on 16 vCPUs (AMD EPYC, AMD EPYC 9R45, Intel Xeon).", "RPBE relaxation of a bulk crystal, in our DFT code (6 atoms): 25 s on 16 vCPUs (Intel Xeon Platinum 8488C).", "RPBE relaxation of a bulk crystal, in our DFT code (1 atoms): 6 s on 8 vCPUs (AMD EPYC).", "RPBE single point, in our DFT code, 3 runs (45 to 95 atoms): 216 to 2,140 s each on 16 vCPUs (AMD EPYC, AMD EPYC 9755, Intel Xeon).", "r²SCAN transmission in our DFT code, 2 runs (199 atoms): 118 to 120 s each on one H100.", "PBEsol transmission in our DFT code (199 atoms): 102 s on one H100.", "LAK transmission in our DFT code (199 atoms): 145 s on one H100.", "PBEsol+SOC transmission in our DFT code (199 atoms): 563 s on one H100."]}